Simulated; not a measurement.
{"formula": "C10H24Br2GeP2", "space_group": "C2/c", "property": "electric field gradients and quadrupole couplings", "method": {"name": "r²SCAN+rVV10", "program": "dft", "known_error": "In our tests on 74 crystals, 83 quadrupole couplings of various elements lay typically 10% from the measured ones, and within 25% four times in five, though small ones can be far off."}, "notes": ["The gradients are for atoms at rest. Vzz is the tensor's principal value of largest size. A coupling is the size of eQVzz/h, for the isotope's tabulated quadrupole moment Q (Stone, IAEA, INDC(NDS)-0833, 2021). A site's number counts its element's sites in the structure's order.", "Our tests had no ²H. Where water or a CH₃, NH₃ or NH₄ group turns, a measured coupling is an average, and can be far smaller.", "The remaining notes are on the crystal's structure and ground state.", "In a crystal of molecules, the gap in r²SCAN+rVV10 was typically 35 to 45% narrower than by G₀W₀ in our tests."], "caution": "Some of these results are doubtful; see the notes after them.", "structure": {"cell": {"a": 11.805, "b": 10.43, "c": 13.703, "beta": 114.27}, "sites": [["Ge", "4e", 0, 0.0209, 0.25], ["C", "8f", 0.0044, 0.1817, 0.018], ["C", "8f", 0.0091, 0.3454, 0.3088], ["C", "8f", 0.0429, 0.2883, 0.9621], ["C", "8f", 0.2246, 0.2275, 0.2119], ["C", "8f", 0.21, 0.3876, 0.8105], ["P", "8f", 0.0581, 0.1996, 0.1624], ["H", "8f", -0.0095, 0.2643, 0.6228], ["H", "8f", -0.0027, 0.3805, 0.5313], ["H", "8f", 0.0343, 0.4293, 0.173], ["H", "8f", 0.0424, 0.0902, 0.0061], ["H", "8f", 0.0964, 0.1713, 0.5138], ["H", "8f", 0.1076, 0.347, 0.3636], ["H", "8f", 0.1434, 0.2993, 0.9935], ["H", "8f", 0.1098, 0.3716, 0.7765], ["H", "8f", 0.2382, 0.3148, 0.1734], ["H", "8f", 0.2274, 0.474, 0.7737], ["H", "8f", 0.2592, 0.2451, 0.298], ["H", "8f", 0.2598, 0.095, 0.104], ["Br", "8f", 0.2265, 0.0471, 0.4204]], "relaxed_in": "r²SCAN+rVV10", "starting_structure": "a measured one from the Crystallography Open Database"}, "values": {"sites": {"Ge": {"Vzz_1e21_V_per_m2": -14.0, "asymmetry": 0.96, "isotope": "73Ge", "quadrupole_coupling_size_MHz": 66.5, "highest_NQR_line_MHz": 10.2}, "C1": {"Vzz_1e21_V_per_m2": 1.34, "asymmetry": 0.53}, "C2": {"Vzz_1e21_V_per_m2": -1.08, "asymmetry": 0.97}, "C3": {"Vzz_1e21_V_per_m2": 1.12, "asymmetry": 0.17}, "C4": {"Vzz_1e21_V_per_m2": 1.11, "asymmetry": 0.78}, "C5": {"Vzz_1e21_V_per_m2": 1.15, "asymmetry": 0.46}, "P": {"Vzz_1e21_V_per_m2": -3.72, "asymmetry": 0.32}, "H1": {"Vzz_1e21_V_per_m2": 2.81, "asymmetry": 0.04, "isotope": "2H", "quadrupole_coupling_size_MHz": 0.194, "highest_NQR_line_MHz": 0.147}, "H2": {"Vzz_1e21_V_per_m2": 2.79, "asymmetry": 0.04, "isotope": "2H", "quadrupole_coupling_size_MHz": 0.193, "highest_NQR_line_MHz": 0.147}, "H3": {"Vzz_1e21_V_per_m2": 2.73, "asymmetry": 0.02, "isotope": "2H", "quadrupole_coupling_size_MHz": 0.189, "highest_NQR_line_MHz": 0.143}, "H4": {"Vzz_1e21_V_per_m2": 2.71, "asymmetry": 0.02, "isotope": "2H", "quadrupole_coupling_size_MHz": 0.187, "highest_NQR_line_MHz": 0.141}, "H5": {"Vzz_1e21_V_per_m2": 2.7, "asymmetry": 0.02, "isotope": "2H", "quadrupole_coupling_size_MHz": 0.187, "highest_NQR_line_MHz": 0.141}, "H6": {"Vzz_1e21_V_per_m2": 2.66, "asymmetry": 0.03, "isotope": "2H", "quadrupole_coupling_size_MHz": 0.184, "highest_NQR_line_MHz": 0.139}, "H7": {"Vzz_1e21_V_per_m2": 2.81, "asymmetry": 0.04, "isotope": "2H", "quadrupole_coupling_size_MHz": 0.194, "highest_NQR_line_MHz": 0.148}, "H8": {"Vzz_1e21_V_per_m2": 2.85, "asymmetry": 0.03, "isotope": "2H", "quadrupole_coupling_size_MHz": 0.197, "highest_NQR_line_MHz": 0.149}, "H9": {"Vzz_1e21_V_per_m2": 2.61, "asymmetry": 0.02, "isotope": "2H", "quadrupole_coupling_size_MHz": 0.18, "highest_NQR_line_MHz": 0.136}, "H10": {"Vzz_1e21_V_per_m2": 2.77, "asymmetry": 0.05, "isotope": "2H", "quadrupole_coupling_size_MHz": 0.192, "highest_NQR_line_MHz": 0.146}, "H11": {"Vzz_1e21_V_per_m2": 2.74, "asymmetry": 0.04, "isotope": "2H", "quadrupole_coupling_size_MHz": 0.189, "highest_NQR_line_MHz": 0.144}, "H12": {"Vzz_1e21_V_per_m2": 2.72, "asymmetry": 0.03, "isotope": "2H", "quadrupole_coupling_size_MHz": 0.188, "highest_NQR_line_MHz": 0.142}, "Br": {"Vzz_1e21_V_per_m2": 20.9, "asymmetry": 0.03, "Vzz_axis": "towards a neighbouring Ge", "isotope": "79Br", "quadrupole_coupling_size_MHz": 156, "highest_NQR_line_MHz": 77.9}}}, "ground_state": {"method": "r²SCAN+rVV10", "program": "dft", "energy_above_hull_meV_per_atom": 43, "magnetic_order": "none"}, "notes_on_the_results": {"notes": ["Among the atoms of Br, Vzz lies along 2 different directions.", "By Löwdin's projections, Br's p orbital along the axis of Vzz holds 1.70 electrons, and the two across it 1.93 each on average. These counts move charge from anions to cations, so they compare only between sites with like neighbours, and to about 0.03 electron. In our tests such counts followed large changes of a gradient, but not always those of about 10%.", "Where the asymmetry is near 1, Vzz's sign and axis say little."]}, "run_times": {"this_property": ["r²SCAN+rVV10 single point with electric field gradients (78 atoms, 60 k-points): 22 s on 16 vCPUs (AMD EPYC).", "r²SCAN+rVV10 single point (78 atoms, 60 k-points): 40 s on 16 vCPUs (AMD EPYC).", "Together these used 17 vCPU-minutes."]}}